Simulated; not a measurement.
{"formula": "C24H16FeN10Se2", "space_group": "P-1", "property": "refractive index and optical absorption", "method": {"name": "r²SCAN+rVV10 by independent particles, moved to HSE06's gap, without excitons, local fields, phonons or spin–orbit coupling", "program": "dft"}, "notes": ["The onsets rest on HSE06's gap, which is too narrow in such crystals, and leave out excitons, which lower a real edge and so take back much of that error, or reverse it. In our two tests, that gap lay 0.3 and 0.4 eV above the measured edge of absorption.", "Coordinates of k are in the reciprocal axes of the conventional cell."], "caution": "Some of these results are doubtful; see the notes after them.", "structure": {"cell": {"a": 8.001, "b": 8.492, "c": 9.146, "alpha": 81.56, "beta": 71.43, "gamma": 74.87}, "sites": [["Fe", "1a", 0, 0, 0], ["C", "2i", 0.0075, 0.8003, 0.7435], ["C", "2i", 0.2309, 0.1687, 0.7273], ["C", "2i", 0.2913, 0.4814, 0.8731], ["C", "2i", 0.3449, 0.3538, 0.9713], ["C", "2i", 0.3557, 0.8337, 0.9854], ["C", "2i", 0.3811, 0.9549, 0.8588], ["C", "2i", 0.3934, 0.1907, 0.6225], ["C", "2i", 0.3987, 0.5126, 0.2674], ["C", "2i", 0.4204, 0.5487, 0.7535], ["C", "2i", 0.4446, 0.9097, 0.363], ["C", "2i", 0.4516, 0.0302, 0.2428], ["C", "2i", 0.4691, 0.71, 0.0512], ["N", "2i", 0.0034, 0.1343, 0.1484], ["N", "2i", 0.1745, 0.7137, 0.178], ["N", "2i", 0.1827, 0.8297, 0.0661], ["N", "2i", 0.2222, 0.0541, 0.845], ["N", "2i", 0.348, 0.6408, 0.1703], ["H", "2i", 0.1033, 0.2456, 0.7179], ["H", "2i", 0.1488, 0.5319, 0.8862], ["H", "2i", 0.2469, 0.3018, 0.0632], ["H", "2i", 0.289, 0.468, 0.3522], ["H", "2i", 0.3149, 0.8956, 0.4427], ["H", "2i", 0.3286, 0.1127, 0.2288], ["H", "2i", 0.3754, 0.6498, 0.6776], ["H", "2i", 0.3892, 0.2873, 0.5316], ["Se", "2i", 0.02, 0.6969, 0.5834]], "relaxed_in": "r²SCAN+rVV10", "starting_structure": "a measured one from the Crystallography Open Database"}, "values": {"refractive_index_at_long_wavelengths": 2.0, "electronic_permittivity": 4.02, "refractive_index_at_589_nm": 2.14, "refractive_index_at_589_nm_by_polarisation": {"at 31° from b": 1.86, "at 47° from a": 2.22, "at 51° from c": 2.32}, "birefringence_at_long_wavelengths": 0.354, "birefringence_at_589_nm": 0.467, "abbe_number": null, "onset_of_direct_absorption_at_1_per_μm_eV": 2.54, "onset_above_band_gap_eV": 0.08, "onset_of_direct_absorption_at_10_per_μm_eV": 2.8, "direct_absorption_at_589_nm_per_μm": 0, "efficiency_of_an_ideal_solar_cell_0.5_μm_thick_by_direct_absorption_percent": 11.4}, "ground_state": {"method": "r²SCAN+rVV10", "program": "dft", "energy_above_hull_meV_per_atom": 263, "magnetic_order": "none"}, "notes_on_the_results": {"notes": ["The shift to HSE06's gap, of 1.07 eV, is probably set by d or f levels. It would then be false for the other transitions, and this spectrum far from the real one.", "Every transition is moved up by 1.07 eV, which makes the least direct gap 2.47 eV, as in HSE06. That is also its band gap, to within 0.02 eV.", "The transition across r²SCAN+rVV10's least direct gap, at the zone-boundary point k = (0.5, 0, 0.5), is forbidden or nearly so: its Kane energy 2|p|²/m is under 0.01 eV. The first transition at that point whose mean Kane energy is 1 eV or more lies 2.02 eV higher.", "Some polarisation reaches 1 per μm at 2.52 eV, and at 2.79 eV all of them do, a spread of 0.27 eV. The first polarisation lies at 49° from a and the last at 23° from b, 81° apart.", "Up to 9 eV, the mean ε₂, smoothed by 0.1 eV, has peaks of 1.5 at 2.8 eV, 3.7 at 4.3 eV, 4.4 at 5.2 eV and 4.5 at 6.8 eV.", "The mean index rises by 0.2536 from 656 to 486 nm, for an Abbe number of 4.5, which doesn't count, since the crystal absorbs at or near those wavelengths.", "Sunlight (AM1.5G) offers 6.7 mA/cm² above the band gap of 2.46 eV, of which a film 500 nm thick on a mirror, with no reflection at its front, absorbs 5.7. With only the radiative loss of a perfect absorber with that gap, a film's efficiency would be 11.4%.", "If this gap lies between the filled and the empty d levels of Fe, HSE06 may overstate it, since in pyrite it sets such levels over 1 eV farther apart than GW does (Zhang and Jiang, 2021, Front. Chem. 9, 747972). The onsets would then be too high, and the index too low.", "The remaining notes are on the crystal's structure and ground state.", "In our tests on crystals of molecules, so narrow a gap in r²SCAN+rVV10 was typically 40 to 50% narrower than HSE06's."], "on_the_method": {"known_error": "In our test on pyrite, in which so large a shift was set by d levels, this method put the edge of absorption over 1 eV too high."}}, "run_times": {"this_property": ["HSE06 single point with band energies (53 atoms, 3×3×3 k-mesh, bands at 7 k-points): 46 s on 32 vCPUs (AMD EPYC).", "r²SCAN+rVV10 single point with independent-particle optics (53 atoms, 36 k-points, 244 bands, k·p interpolation between the k-points): 47 s on 16 vCPUs (AMD EPYC).", "r²SCAN+rVV10 single point with independent-particle optics (53 atoms, 36 k-points, 1 k-point for the optics, 69 empty bands): 38 s on 16 vCPUs (AMD EPYC).", "Together these used 47 vCPU-minutes."]}}